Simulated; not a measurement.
{"formula": "SrLaMgTaO6", "space_group": "Pc", "property": "surface energy and band edges", "of": {"face": "(0 1 1)", "terminations": ["half a plane of Mg, with O at 0.80 Å beneath it as cut", "half a plane of Mg, with O at 0.88 Å beneath it as cut"]}, "method": {"name": "r²SCAN on a slab", "program": "dft"}, "notes": ["Those differ slightly, which adds to the error of any difference between the runs, and can by itself fail a check.", "The cut leaves half of one plane on each side, and a face that ends in a whole plane can have very different values.", "The slab's two sides differ, so its energy and stress are their means, and any pair of numbers is in the order of the terminations.", "The slab is bare and stoichiometric. A learned potential (PET-OMat) chose its cut.", "The values leave out spin–orbit coupling.", "The remaining notes are on the crystal's structure and ground state.", "In a wide-gap oxide of Ti, V, Nb, Ta, Mo or W, the gap in r²SCAN is typically 0 to 15% below the measured edge of absorption, by our tests."], "caution": "Some of these results are doubtful; see the notes after them.", "structure": {"cell": {"a": 5.629, "b": 5.666, "c": 9.751, "beta": 125.24}, "sites": [["Sr", "2a", 0, 0.2248, 0], ["La", "2a", 0.4856, 0.2854, 0.4982], ["Mg", "2a", 0.2448, 0.248, 0.7501], ["Ta", "2a", 0.7448, 0.247, 0.2497], ["O", "2a", 0.0004, 0.4804, 0.7882], ["O", "2a", 0.068, 0.0427, 0.2914], ["O", "2a", 0.4407, 0.4652, 0.2169], ["O", "2a", 0.5013, 0.0345, 0.7092], ["O", "2a", 0.5651, 0.2691, 0.0067], ["O", "2a", 0.9074, 0.2355, 0.4943]], "relaxed_in": "r²SCAN", "starting_structure": "a calculated one from the Materials Project", "slab": {"atoms": 100, "thickness_A": 23.1, "surface_cell": {"a": 5.63, "b": 9.77, "gamma": 90.0}}}, "values": {"mean_surface_energy_J_per_m2": null, "ionisation_energy_eV": null, "electron_affinity_eV": null}, "ground_state": {"method": "r²SCAN", "program": "dft", "energy_above_hull_meV_per_atom": 0, "magnetic_order": "none"}, "notes_on_the_results": {"notes": ["As cut, the slab has an electric field inside, from a polar cut or from charge that passes between its sides, and it wasn't relaxed. Another termination of this face needn't have one. Such a field tilts a slab's levels, and makes its energy depend on its thickness. So its figures are unreliable, and none is given as a value.", "The cut breaks 10.9 Mg–O (2.08 to 2.09 Å), 9.1 La–O (2.46 to 3.17 Å) and 9.1 Sr–O (2.52 to 3.10 Å) bonds per nm², for the two new faces together."], "on_the_method": {"known_error": "None applies, since it gives no value."}}, "run_times": {"this_property": ["The learned potential PET-OMat, first guess at the structure, which DFT may not use (20 atoms): 13 s on 4 vCPUs (Intel Xeon).", "The learned potential PET-OMat, screening and relaxations of candidate slabs, 4 runs (at most 128 atoms): from 1.8 min (1 face) to 13 min (14 faces) on 16 vCPUs (AMD EPYC), summing to 24 min.", "r²SCAN relaxation in a fixed cell, 2 runs (40 atoms, 9 k-points, cell with vacuum, 7 steps): 84 s to 1.7 min each on 4 vCPUs.", "r²SCAN single point, 5 runs: from 17 s (20 atoms, 60 k-points) to 96 s (40 atoms, 12 k-points, cell with vacuum) on 4 vCPUs (Intel Xeon), summing to 3.8 min.", "r²SCAN relaxation in a fixed cell, 4 runs (9 k-points, cell with vacuum): from 32 s (60 atoms, 6 steps) to 54 s (60 atoms, 8 steps) on 16 vCPUs (AMD EPYC), summing to 2.6 min.", "r²SCAN single point, 13 runs: from 12 s (40 atoms, 6 k-points, cell with vacuum) to 6.3 min (100 atoms, 60 k-points, cell with vacuum) on 16 vCPUs, summing to 17 min.", "r²SCAN single point, 3 runs: from 22 s (20 atoms, 4×4×4 k-mesh) to 32 s (40 atoms, 6 k-points, cell with vacuum) on 4 vCPUs (AMD EPYC), summing to 85 s.", "r²SCAN single point with band energies, 3 runs (60 atoms, 12 k-points, bands at 29 k-points, cell with vacuum): 69 to 83 s each on 16 vCPUs (AMD EPYC), summing to 3.9 min.", "r²SCAN single point with band energies, 2 runs (20 atoms, bands at 1 k-point): 12 s (24 k-points) and 15 s (36 k-points) on 4 vCPUs (AMD EPYC).", "HSE06 single point with band energies (20 atoms, 24 k-points, bands at 2 k-points): 25 s on 16 vCPUs (AMD EPYC).", "HSE06 single point, 3 runs (40 atoms, 6 k-points, cell with vacuum): 34 to 69 s each on 16 vCPUs (AMD EPYC), summing to 2.9 min.", "r²SCAN single point, 2 runs (60 atoms, cell with vacuum): 2.2 min (16 k-points) and 11 min (100 k-points) on 16 vCPUs (AMD EPYC).", "Together these used 18 vCPU-hours.", "These runs were for 6 cuts of its faces together."]}}